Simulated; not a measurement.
{"title": "SiH₃CH₃(g) → SiH₂CH₃* + H*, at the two atoms of one dimer (bare Si and bare Si) on Si₀.₅Ge₀.₅(001)-2×1", "sort": "dissociative adsorption", "process": "epitaxy on Si₀.₅Ge₀.₅ from the vapour, or its doping, pretreatment or contamination", "equation": "SiH₃CH₃(g) → SiH₂CH₃* + H*", "surface": "Si₀.₅Ge₀.₅(001)-2×1: rows of dimers, eight to a cell. It is clean. The site is the two atoms of one dimer (Si and Si), which are bare. In the equation, * marks a group on the surface.", "molecules": ["methylsilane"], "series": [{"series": "dissociative adsorption, as the crystal changes (reaction: SiH₃CH₃(g) → SiH₂CH₃* + H*; face: (001)-2×1; cover of the other sites: none; site: the two atoms of one dimer)", "what_changes": "the crystal", "here": "Si₀.₅Ge₀.₅, at the two atoms of one dimer (bare Si and bare Si)"}, {"series": "dissociative adsorption, as the strain changes (reaction: SiH₃CH₃(g) → SiH₂CH₃* + H*; crystal: Si₀.₅Ge₀.₅; face: (001)-2×1; cover of the other sites: none; at the two atoms of one dimer (bare Si and bare Si))", "what_changes": "the strain", "here": "none"}, {"series": "dissociative adsorption, as the reaction changes (crystal: Si₀.₅Ge₀.₅; face: (001)-2×1; cover of the other sites: none; at the two atoms of one dimer (bare Si and bare Si))", "what_changes": "the reaction", "here": "SiH₃CH₃(g) → SiH₂CH₃* + H*"}], "method": {"slab": "The slab has 7 atomic layers, and was built at the weighted mean of the r²SCAN+rVV10 lattice constants of Si and Ge. Its atoms are in one fixed random arrangement, apart from the site's, and other arrangements would give other values. Its lowest two layers are held, as is the underside's ending of H. The top's reconstruction and cover were chosen, and weren't tested against others. For this record DFT relaxed all but the 64 held atoms of the slab's 144 (Ge₅₅Si₅₇H₃₂), in a periodic cell of 15.69 by 15.69 Å at 90° (2.46 nm²) that is 27.5 Å high.", "dft": "Plane-wave PAW DFT in our DFT code, with a cutoff of 510 eV (around which the plane waves fade out), the single k-point (0.25, 0.25), Gaussian smearing of 0.02 eV and a dipole correction. Each gas is one molecule in a box, at the same cutoff. Structures were converged on r²SCAN+rVV10's own forces, to 0.03 eV/Å unless a doubt says otherwise, by our optimiser, in which a learned potential only chooses the next point. Each energy is then a single point with a search for lower electronic states, magnetic ones included. The values in HSE06-D3(BJ), rev-vdW-DF2 and RPBE are such single points on r²SCAN+rVV10's structures, and not those methods' own minima or saddles. RPBE has no dispersion term, so can put a state that dispersion binds, as it does a large adsorbed molecule, far too high.", "search": "Paths were searched with the potential PET-MAD (PET-MAD-S 1.6, learned from r²SCAN without spin), with D3(BJ) added. From 2 choices of reacting atoms it relaxed 220 poses with the bonds half made, tried to climb from 36 of them to saddles, and drove the bonds from 20 other starts, and found 12 paths, repeats included. Some of those tries were on this slab with its other bare atoms of group IV capped by H, since the potential can let them catch the fragments. A saddle from there was only a first guess on the bare slab. 3 of the lowest paths were then tried in DFT. The record gives one that runs downhill from the gas if there is one, and otherwise the lowest, preferring those without side reactions. Each saddle has a negative curvature in DFT, and was followed down on both sides. A lower path, or another reaction altogether, may exist. Any barrier between the gas and the path's start wasn't searched for in DFT.", "zero_point_terms": "They are harmonic, from the vibrations of 14 atoms at and around the reacting bonds, with all the others held. Each is for r²SCAN+rVV10's own states, and needn't suit a method whose value is between others.", "warnings": "The optimiser's points go through the program's interface for dynamics, which can warn of a trajectory's energy whenever the search jumps to an unrelated structure. A real change of electronic state at a given structure shows against its single point, and is then listed as a doubt."}, "known_errors": ["This sort of step missed our check against measurements. Against 3 measured activation energies of hydrides' and HCl's sticking on Si(001) and Ge(001), with zero-point terms added and the lowest of our mechanisms for each, r²SCAN+rVV10 was off by 0.33 eV on average (98% of their mean size), and too low in each. On the same structures the error was 0.26 eV (77%) in HSE06-D3(BJ), 0.21 eV (62%) in rev-vdW-DF2, 0.19 eV (57%) in RPBE. An apparent activation energy of sticking is only a rough measure of the saddle's energy from the gas.", "In 94 random steps of this kind, a second search with two to four times the tries found a path more than 0.1 eV lower, or one with no barrier, in 6, where barriers averaged 1.0 eV. Six slower ones hadn't ended, and neither search can find a mechanism that wasn't among its routes.", "On our structures, mostly of non-metals, VASP's single points repeated 133 of r²SCAN+rVV10's barriers to 0.008 eV on average (1% of their mean size), and 159 reaction energies to 0.012 eV (1%). A finer k-mesh moved such values by under 0.01 eV on average (under 1%), and by 0.17 eV at most.", "Energies are electronic ones, extrapolated to no smearing, with no zero-point, thermal or entropy terms and no spin–orbit coupling. They hold for this slab and coverage, and the slab's size wasn't varied for this case."], "reacting_bonds": {"site_and_mechanism": "SiH₂CH₃ goes to a surface Si atom and H to the other", "bonds_to_form": ["Si145–Si11", "H150–Si12"], "bonds_to_break": ["Si145–H150"]}, "outcome": "One saddle was found on the path.", "values": [{"quantity": "barrier", "definition": "The energy of the saddle less that of the path's start.", "eV": {"r²SCAN+rVV10": 0.25, "HSE06-D3(BJ)": 0.28, "rev-vdW-DF2": 0.33, "RPBE": 0.33}, "agreement": "The slab's 3 methods with dispersion span 0.08 eV, or 32% of r²SCAN+rVV10's value.", "zero_point_term_to_add_eV": {"r²SCAN+rVV10": -0.02}}, {"quantity": "saddle's energy from the gas", "definition": "The energy of the saddle less that of the reactants apart. It's negative where the saddle lies below the gas's level.", "eV": {"r²SCAN+rVV10": -0.26, "HSE06-D3(BJ)": -0.33, "rev-vdW-DF2": -0.09, "RPBE": 0.36}, "agreement": "The slab's 3 methods with dispersion agree on the sign, and span 0.24 eV, or 92% of r²SCAN+rVV10's value. RPBE, without dispersion, has the opposite sign to r²SCAN+rVV10.", "zero_point_term_to_add_eV": {"r²SCAN+rVV10": 0.0}}, {"quantity": "reverse barrier", "definition": "The energy of the saddle less that of the path's end.", "eV": {"r²SCAN+rVV10": 2.01, "HSE06-D3(BJ)": 2.0, "rev-vdW-DF2": 1.89, "RPBE": 1.91}, "agreement": "The slab's 3 methods with dispersion span 0.12 eV, or 6% of r²SCAN+rVV10's value.", "zero_point_term_to_add_eV": {"r²SCAN+rVV10": -0.04}}, {"quantity": "largest rise", "definition": "Each method's own largest rise from one state to a later one, between the reactants and the products, among the states that it calculated. In r²SCAN+rVV10 it's from the path's start to the saddle.", "eV": {"r²SCAN+rVV10": 0.25, "HSE06-D3(BJ)": 0.28, "rev-vdW-DF2": 0.33, "RPBE": 0.36}, "agreement": "The slab's 3 methods with dispersion span 0.08 eV, or 32% of r²SCAN+rVV10's value.", "zero_point_term_to_add_eV": {"r²SCAN+rVV10": -0.02}}, {"quantity": "adsorption energy", "definition": "The energy of the path's start less that of the reactants apart. It's negative where the gas binds, before it reacts. Only places near the reacting sites were searched.", "eV": {"r²SCAN+rVV10": -0.51, "HSE06-D3(BJ)": -0.61, "rev-vdW-DF2": -0.42, "RPBE": 0.03}, "agreement": "The slab's 3 methods with dispersion agree on the sign, and span 0.19 eV, or 37% of r²SCAN+rVV10's value.", "zero_point_term_to_add_eV": {"r²SCAN+rVV10": 0.02}}, {"quantity": "reaction energy", "definition": "The energy of the path's end less that of the reactants apart. It's negative where the step releases energy. The product is the minimum in which this path ends, and may not be the lowest.", "eV": {"r²SCAN+rVV10": -2.27, "HSE06-D3(BJ)": -2.33, "rev-vdW-DF2": -1.98, "RPBE": -1.55}, "agreement": "The slab's 3 methods with dispersion agree on the sign, and span 0.35 eV, or 15% of r²SCAN+rVV10's value. RPBE, without dispersion, has the same sign as r²SCAN+rVV10.", "zero_point_term_to_add_eV": {"r²SCAN+rVV10": 0.04}}], "rate_constants": {"about": "log₁₀ of rates in s⁻¹ over one saddle at one site, by harmonic transition-state theory. Each takes its method's energies, and r²SCAN+rVV10's quantum vibrations of the atoms that the zero-point terms cover, with those under 50 cm⁻¹ raised to that. The spread is that of the methods with dispersion. It isn't the whole error, since tunnelling, other paths, anharmonic motion and the other atoms' entropy are left out. None is given where a barrier is too low for the theory, or from a molecule that the method binds by under 3kT. They haven't been checked against measurements, and aren't rates of growth or etching.", "tables": [{"of": "From the gas over the saddle. It's for a free site and an ideal gas at 1 Torr, and holds while adsorbed molecules mostly desorb again. None is given where they would mostly fill the site.", "rates": [{"celsius": 400, "log10_per_second": {"r²SCAN+rVV10": 3.4, "HSE06-D3(BJ)": 3.9, "rev-vdW-DF2": 2.2, "RPBE": -1.3}, "spread_in_decades": 1.7}, {"celsius": 600, "log10_per_second": {"r²SCAN+rVV10": 3.1, "HSE06-D3(BJ)": 3.5, "rev-vdW-DF2": 2.2, "RPBE": -0.5}, "spread_in_decades": 1.3}, {"celsius": 800, "log10_per_second": {"r²SCAN+rVV10": 3.0, "HSE06-D3(BJ)": 3.3, "rev-vdW-DF2": 2.2, "RPBE": 0.1}, "spread_in_decades": 1.1}, {"celsius": 1000, "log10_per_second": {"r²SCAN+rVV10": 2.9, "HSE06-D3(BJ)": 3.2, "rev-vdW-DF2": 2.3, "RPBE": 0.4}, "spread_in_decades": 0.9}]}, {"of": "From the path's start over the saddle. The molecule can desorb instead, so this doesn't rank gases by how readily they react.", "rates": [{"celsius": 400, "log10_per_second": {"r²SCAN+rVV10": 10.4, "HSE06-D3(BJ)": 10.2, "rev-vdW-DF2": 9.9, "RPBE": null}, "spread_in_decades": 0.5}, {"celsius": 600, "log10_per_second": {"r²SCAN+rVV10": 10.8, "HSE06-D3(BJ)": 10.7, "rev-vdW-DF2": 10.4, "RPBE": null}, "spread_in_decades": 0.4}, {"celsius": 800, "log10_per_second": {"r²SCAN+rVV10": 11.1, "HSE06-D3(BJ)": 11.0, "rev-vdW-DF2": 10.7, "RPBE": null}, "spread_in_decades": 0.4}, {"celsius": 1000, "log10_per_second": {"r²SCAN+rVV10": 11.3, "HSE06-D3(BJ)": 11.2, "rev-vdW-DF2": 11.0, "RPBE": null}, "spread_in_decades": 0.3}]}, {"of": "Backwards from the path's end over the saddle.", "rates": [{"celsius": 400, "log10_per_second": {"r²SCAN+rVV10": -2.0, "HSE06-D3(BJ)": -1.9, "rev-vdW-DF2": -1.1, "RPBE": -1.3}, "spread_in_decades": 0.9}, {"celsius": 600, "log10_per_second": {"r²SCAN+rVV10": 1.4, "HSE06-D3(BJ)": 1.5, "rev-vdW-DF2": 2.1, "RPBE": 2.0}, "spread_in_decades": 0.7}, {"celsius": 800, "log10_per_second": {"r²SCAN+rVV10": 3.6, "HSE06-D3(BJ)": 3.6, "rev-vdW-DF2": 4.2, "RPBE": 4.0}, "spread_in_decades": 0.6}, {"celsius": 1000, "log10_per_second": {"r²SCAN+rVV10": 5.1, "HSE06-D3(BJ)": 5.1, "rev-vdW-DF2": 5.5, "RPBE": 5.4}, "spread_in_decades": 0.4}]}]}, "notes": ["Some of this surface's bare mixed dimers have Si up, as a row's tilts were started alternating. ", "HSE06-D3(BJ)'s values are less sure, since the program warned of the surface before the step, the path's start, the saddle and the path's end (dispersion reference change)."], "states": {"about": "All of these are r²SCAN+rVV10's, unless a key names another method. An atom's number is its place in the cell, and a bonded neighbour is any atom within about 1.3 times the sum of the covalent radii, which at a saddle can be a mere contact. Energies count from the surface before the step, with any arriving gas far away. An imaginary wavenumber is from DFT's curvature along a direction that the optimiser's model gave, so its size is a lower limit. Stiff vibrations are the harmonic ones above 1300 cm⁻¹, of the atoms around the reacting bonds alone. Bader's charges are left out where their basins were doubtful, and on a slab with covalent bonds between like atoms, where their signs can mislead. Löwdin's are on another scale, and are too positive by the electrons that their orbitals miss, as their mean shows. A slab's gap and edges are those of the whole thin slab at its k-points, surface states and underside included, so they aren't the material's own. Those points omit Γ, so they can overstate even the slab's gap, and serve only to compare states. Where a molecule has no bound empty level, its LUMO is a state of its box. The dipole is the whole cell's, and is positive where its positive end is on top.", "in_order": [{"state": "the surface before the step", "is": "a minimum", "bonded_neighbours_Å": {"Si11": "Si12 2.33, Si27 2.39, Ge23 2.43", "Si12": "Si11 2.33, Ge24 2.37, Ge28 2.38"}, "loewdin_charges_e": {"Si11": -0.11, "Si12": 0.26, "mean of all atoms": 0.03}, "gap_eV": {"r²SCAN+rVV10": 0.61, "HSE06-D3(BJ)": 0.98}, "band_edges_from_the_vacuum_eV": {"r²SCAN+rVV10": {"highest_filled": -5.25, "lowest_empty": -4.64}, "HSE06-D3(BJ)": {"highest_filled": -5.38, "lowest_empty": -4.4}}, "dipole_e_Å": -0.26}, {"state": "the arriving gas", "is": "a molecule of SiCH₆", "lengths_Å": {"Si145–H150": 1.48}, "stiff_vibrations_per_cm": [1457, 1458, 2216, 2217, 2221, 3039, 3117, 3118], "bonded_neighbours_Å": {"Si145": "H152 1.48, H151 1.48, H150 1.48, C146 1.87", "H150": "Si145 1.48"}, "loewdin_charges_e": {"Si145": 0.74, "H150": -0.1, "mean of all atoms": 0.04}, "homo_lumo_gap_eV": {"r²SCAN+rVV10": 8.06, "HSE06-D3(BJ)": 8.33}}, {"state": "the path's start", "is": "a minimum", "energy_eV": -0.51, "lengths_Å": {"Si145–Si11": 3.74, "H150–Si12": 1.76, "Si145–H150": 1.56}, "stiff_vibrations_per_cm": [1436, 1448, 1855, 2232, 2266, 3021, 3107, 3120], "bonded_neighbours_Å": {"Si11": "Si27 2.40, Si12 2.40, Ge23 2.44", "Si12": "H150 1.76, Ge28 2.40, Ge24 2.40, Si11 2.40", "Si145": "H151 1.48, H152 1.48, H150 1.56, C146 1.85", "H150": "Si145 1.56, Si12 1.76"}, "loewdin_charges_e": {"Si11": -0.18, "Si12": 0.27, "Si145": 0.85, "H150": -0.1, "mean of all atoms": 0.03}, "gap_eV": {"r²SCAN+rVV10": 0.63, "HSE06-D3(BJ)": 1.0}, "dipole_e_Å": 0.26}, {"state": "the saddle", "is": "a saddle", "energy_eV": -0.26, "lengths_Å": {"Si145–Si11": 2.8, "H150–Si12": 1.6, "Si145–H150": 1.74}, "angles_deg": {"H150–Si145–Si11": 80, "Si145–H150–Si12": 117}, "imaginary_wavenumber_per_cm": 154, "stiff_vibrations_per_cm": [1434, 1447, 1738, 2122, 2196, 3017, 3092, 3134], "bonded_neighbours_Å": {"Si11": "Si27 2.37, Si12 2.39, Si145 2.80, Ge23 2.42", "Si12": "H150 1.60, Si11 2.39, Si145 2.84, Ge28 2.40, Ge24 2.41", "Si145": "H151 1.48, H152 1.50, H150 1.74, C146 1.86, Si11 2.80, Si12 2.84", "H150": "Si12 1.60, Si145 1.74"}, "loewdin_charges_e": {"Si11": -0.16, "Si12": 0.24, "Si145": 0.81, "H150": -0.05, "mean of all atoms": 0.03}, "gap_eV": {"r²SCAN+rVV10": 0.63, "HSE06-D3(BJ)": 0.99}, "dipole_e_Å": 0.07}, {"state": "the path's end", "is": "a minimum", "energy_eV": -2.27, "lengths_Å": {"Si145–Si11": 2.34, "H150–Si12": 1.49, "Si145–H150": 3.95}, "stiff_vibrations_per_cm": [1449, 1450, 2151, 2174, 2193, 3022, 3100, 3108], "bonded_neighbours_Å": {"Si11": "Si145 2.34, Si27 2.37, Si12 2.40, Ge23 2.41", "Si12": "H150 1.49, Si11 2.40, Ge24 2.40, Ge28 2.40", "Si145": "H152 1.49, H151 1.49, C146 1.87, Si11 2.34", "H150": "Si12 1.49"}, "loewdin_charges_e": {"Si11": 0.03, "Si12": 0.19, "Si145": 0.61, "H150": -0.05, "mean of all atoms": 0.03}, "gap_eV": {"r²SCAN+rVV10": 0.65, "HSE06-D3(BJ)": 1.01}, "dipole_e_Å": -0.07}]}, "structures": {"about": "Positions in Å of the reacting groups and the atoms that hold them, with the vacuum along +z. The slab is periodic in its plane, so two bonded atoms may be printed a cell apart. The minima and saddles are r²SCAN+rVV10's.", "the path's start": "Si11 8.53 7.97 15.49; Si12 10.84 7.88 14.86; Ge23 7.97 6.07 14.06; Ge24 11.68 5.79 14.03; Si27 8.01 9.74 13.96; Ge28 11.67 9.91 13.89; Si145 11.39 8.12 17.89; C146 10.58 6.57 18.50; H147 10.49 6.62 19.59; H148 9.59 6.46 18.08; H149 11.18 5.70 18.24; H150 11.72 7.97 16.38; H151 10.57 9.35 17.99; H152 12.75 8.34 18.43", "the saddle": "Si11 8.58 7.94 15.35; Si12 10.93 7.89 14.91; Ge23 7.97 6.01 14.03; Ge24 11.68 5.79 14.02; Si27 8.01 9.77 13.94; Ge28 11.68 9.92 13.89; Si145 10.17 8.20 17.63; C146 9.42 6.66 18.36; H147 9.66 6.61 19.42; H148 8.34 6.63 18.21; H149 9.85 5.78 17.88; H150 11.40 7.98 16.43; H151 9.49 9.52 17.70; H152 11.44 8.43 18.41", "the path's end": "Si11 8.68 7.95 15.18; Si12 11.08 7.89 15.15; Ge23 7.97 5.98 13.98; Ge24 11.67 5.84 14.04; Si27 8.01 9.81 13.90; Ge28 11.67 9.87 13.92; Si145 7.69 7.90 17.30; C146 7.93 6.22 18.09; H147 7.54 6.21 19.11; H148 7.41 5.45 17.52; H149 8.99 5.95 18.13; H150 11.57 7.95 16.56; H151 6.24 8.20 17.13; H152 8.29 8.98 18.14"}, "run_times": ["relaxations with the learned potential PET-MAD and D3(BJ) (144 atoms): 49 s on 8 vCPUs (AMD EPYC).", "r²SCAN+rVV10 relaxation in our DFT code, with the learned potential PET-MAD choosing the steps, 6 runs (144 to 152 atoms): 131 to 295 s each on 16 vCPUs (AMD EPYC, Intel Xeon).", "r²SCAN+rVV10 single point in our DFT code, with a search for lower electronic states, 9 runs (144 to 152 atoms): 269 to 594 s each on 16 vCPUs (AMD EPYC, Intel Xeon).", "search for the step's paths with the learned potential PET-MAD and D3(BJ), 2 runs (152 to 166 atoms): 3,463 to 5,234 s each on 16 vCPUs (AMD EPYC).", "r²SCAN+rVV10 relaxation of a molecule in our DFT code, with the learned potential PET-MAD choosing the steps (8 atoms): 19 s on 8 vCPUs (AMD EPYC).", "r²SCAN+rVV10 single point of a molecule in our DFT code, with a search for lower electronic states (8 atoms): 18 s on 8 vCPUs (AMD EPYC).", "r²SCAN+rVV10 search for saddles and their ends in our DFT code, with the learned potential PET-MAD choosing the steps (152 atoms): 1,732 s on 16 vCPUs (AMD EPYC).", "rev-vdW-DF2 single point of a molecule in our DFT code, with a search for lower electronic states (8 atoms): 14 s on 8 vCPUs (AMD EPYC).", "RPBE single point of a molecule in our DFT code, with a search for lower electronic states (8 atoms): 9 s on 8 vCPUs (AMD EPYC).", "HSE06-D3(BJ) single point of a molecule in our DFT code, with a search for lower electronic states (8 atoms): 14 s on 8 vCPUs (AMD EPYC).", "rev-vdW-DF2 single point in our DFT code, with a search for lower electronic states (144 atoms): 147 s on 16 vCPUs (Intel Xeon).", "RPBE single point in our DFT code, with a search for lower electronic states (144 atoms): 142 s on 16 vCPUs (AMD EPYC).", "HSE06-D3(BJ) single point in our DFT code, with a search for lower electronic states (144 atoms): 35 s on one H200.", "rev-vdW-DF2 single points on 3 structures in our DFT code, with a search for lower electronic states (152 atoms): 632 s on 16 vCPUs (AMD EPYC).", "RPBE single points on 3 structures in our DFT code, with a search for lower electronic states (152 atoms): 362 s on 16 vCPUs (AMD EPYC).", "HSE06-D3(BJ) single points on 3 structures in our DFT code, with a search for lower electronic states (152 atoms): 100 s on one H200.", "r²SCAN+rVV10 force constants by finite differences in our DFT code, 4 runs (144 to 152 atoms): 979 to 2,324 s each on 16 vCPUs (AMD EPYC).", "r²SCAN+rVV10 force constants by finite differences in our DFT code (8 atoms): 98 s on 8 vCPUs (AMD EPYC)."]}